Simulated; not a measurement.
{"formula": "CdO", "space_group": "I4/mcm", "property": "relaxed structure and formation energy", "method": {"name": "r²SCAN", "program": "dft", "known_error": "On oxides and halides in our tests, it missed measured formation enthalpies by 0.07 eV per atom and volumes by 1% on average. Its competing phases and elements may have used any of our builds. Put on one zero, their energies agreed within 0.13 meV per atom in nine of ten, but about one magnetic run in fifty ended in another state."}, "notes": ["A learned potential took the relaxation's first steps, and DFT finished it. No distortion of lower symmetry was looked for, except any that an order of spins or orbitals brings, so the crystal may be unstable against one.", "The hull is built from a list of measured and predicted phases of these elements, in the same method. Most of those were relaxed by a learned potential and then loosely by DFT, which in a few left the potential's cell as it was.", "The formation energy is relative to hcp Cd and O₂ molecules.", "The gap of an oxide of Zn, Cd, In or tetravalent Sn in r²SCAN is often half the real one."], "caution": "Some of these results are doubtful; see the notes after them.", "structure": {"cell": {"a": 7.647, "c": 4.698}, "sites": [["Cd", "8h", 0.1504, 0.6504, 0], ["O", "8h", 0.3531, 0.8531, 0]], "relaxed_in": "r²SCAN", "before_relaxation": {"source": "a calculated one from the Alexandria database", "space_group": "I4/mcm", "cell": {"a": 7.757, "c": 4.788}, "sites": [["Cd", "8h", 0.1507, 0.6507, 0], ["O", "8h", 0.3533, 0.8533, 0]]}}, "values": {"formation_energy_eV_per_atom": -1.147, "energy_above_hull_meV_per_atom": 110, "cohesive_energy_eV_per_atom": 3.1, "band_gap_eV": 0.1, "gap_is_direct": false, "least_direct_gap_eV": 0.99, "density_g_per_cm3": 6.21, "volume_Å3_per_atom": 17.17, "magnetic_order": "none", "dimensions_of_bonding": 3, "is_polar": false, "nearest_neighbours_Å": {"Cd–O": 2.19}, "neighbours": {"Cd": "5 O (1 at 2.19, 2 at 2.27 and 2 at 2.35 Å)", "O": "5 Cd (1 at 2.19, 2 at 2.27 and 2 at 2.35 Å)"}, "shortest_distances_of_other_pairs_Å": {"Cd–Cd": 3.19}, "lowest_mixture_of_other_formulas": [{"formula": "Cd4O3", "space_group": "R-3m", "share_of_atoms": 0.7, "formation_energy_eV_per_atom": -1.024, "structure_is_from": "Alexandria"}, {"formula": "CdO2", "space_group": "Pa-3", "share_of_atoms": 0.3, "formation_energy_eV_per_atom": -0.67, "structure_is_from": "the Materials Project"}], "energy_above_that_mixture_meV_per_atom": -229}, "measured": ["Measured on CdO (rock-salt, Fm-3m): band gap 0.8 eV (298 K, indirect).", "Measured on CdO (Fm-3m): cohesive energy 147.5 kcal/mol (atomization energy per formula unit).", "Measured on CdO (rocksalt, Fm-3m): cohesive energy 3.2 eV per atom.", "Measured on CdO (cubic, Fm-3m): density 8150 kg/m³ (298 K).", "Measured on CdO (cubic, Fm-3m): density 8.238 g/cm³ (300 K, X-ray cell volume).", "Measured on CdO (rock-salt, Fm-3m): density 8.15 g/cm³.", "Measured on CdO (cubic, Fm-3m): formation enthalpy -60.86 kcal/mol (298 K).", "Measured on CdO (Fm-3m): formation enthalpy -258.35 kJ/mol (single crystal, 298 K).", "Measured on CdO (fcc, Fm-3m): formation enthalpy -1.338 eV/atom (298 K).", "Measured on CdO (Fm-3m): optical gap 2.5 eV (direct).", "Measured on CdO (Fm-3m): optical gap 2.1 eV (mostly optical gaps, may exceed electronic gap).", "Measured on CdO (rocksalt, Fm-3m): smallest direct gap 2.3 eV (optical band gap).", "Measured on CdO (Fm-3m): smallest direct gap 2.29 eV (polycrystal, optical, degenerate n-type, annealed at 1000 C, Burstein-shifted, photocurrent spectroscopy).", "Measured on CdO (Fm-3m): smallest direct gap 2.26 eV (polycrystal, optical, degenerate n-type, annealed at 900 C, Burstein shifted, photocurrent spectroscopy).", "Measured on CdO (Fm-3m): volume 12.94 Å³/atom (diffraction).", "Measured on CdO (Fm-3m): volume 12.95 Å³/atom (diffraction)."], "notes_on_the_results": {"notes": ["With a gap as narrow as this crystal's, r²SCAN can put the wrong valley lowest, as it does in Ge.", "Through its 5 O, Cd shares edges with 7 Cd, and corners with 6 Cd (Cd–O–Cd 134 to 178°).", "The crystal lies 110 meV per atom above another structure of this formula, a measured one (COD 9006671) in space group Fm-3m. That structure has a formation energy of −1.257 eV per atom and 13.0 Å³ per atom, and is listed with 2 atoms in its primitive cell. On its own mesh of k-points, that structure's gap is 0.1 eV in r²SCAN (a full calculation, which looks between those k-points, may find it up to 1 eV narrower, or closed).", "No moments survive from a start with parallel spins.", "The band gap is indirect, from a point near k = (0, 0, 0.53) to Γ. The least direct gap lies at Γ. Here k is in the reciprocal axes of the conventional cell."]}, "run_times": {"relaxation_and_ground_state": ["The learned potential PET-MAD, first guess at the structure, which DFT may not use (8 atoms): 13 s on 4 vCPUs (Intel Xeon).", "r²SCAN single point, 5 runs (8 atoms): from 5 s (96 k-points, light settings) to 8 s (320 k-points) on 4 vCPUs (AMD EPYC), summing to 34 s.", "r²SCAN relaxation (8 atoms, 160 k-points, 5 steps): 10 s on 4 vCPUs (AMD EPYC).", "r²SCAN single point with band energies, 2 runs (8 atoms, 160 k-points): 6 s (bands at 8 k-points) and 11 s (bands at 95 k-points) on 4 vCPUs (AMD EPYC).", "Together these used 4.9 vCPU-minutes."]}}